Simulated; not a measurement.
{"formula": "La2Ir4InSb3", "space_group": "P-4m2", "property": "orbital make-up of the electronic states", "method": {"name": "r²SCAN, with Löwdin's projections of the states", "program": "our DFT code", "known_error": "In our tests on 61 crystals, our DFT code and VASP agreed within 0.05 eV on a centre and 1 point on a share nine times in ten, but another choice of orbitals often changes a share by 10 to 60% of itself, and typically moves a centre by 0.1 eV, or by 0.3 for an early metal's d and 0.7 for a metal's p."}, "notes": ["Our DFT code projects the states on free atoms' orbitals, made orthogonal by Löwdin's method, and our own script averages over energy, so counts and shares are approximate.", "A shell's centre is the mean energy of the middle 80% of its filled states, over all its element's atoms, and its marks are the means around their 10% and 90% points. Its count includes its share of the bonds, so a formally empty shell has one too.", "Energies are from the Fermi level, and states are counted down to −12 eV, or −17 for La 5d, In 5s, In 5p, Sb 5s and Sb 5p. A shell may have gaps between its marks, so its centre is a mean and needn't be a level. Weight in a distant band can pull a mark far out, and the centre too.", "Densities of states are of both spins, and are converged to about 5%, except beside narrow peaks and in dips. Those at the Fermi level are averaged over about 0.1 eV, so beside a steep edge they take in its tail.", "The rest of the states lies in shells that aren't named, such as most elements' outer s, or in no orbital, as between the atoms. Most metals' empty p shells aren't projected on, so their neighbours' counts and shares take in part of that weight.", "The d shell of La is wide enough to take in part of the neighbours' states, so its weight in the filled states and at the Fermi level can be too high.", "The f shell of La is empty in the free atom, so its count is mixed in from other states, and its weight in the filled states and at the Fermi level depends much on the projection.", "These states are calculated without spin–orbit coupling, which would split In 5p, Ir 5d and Sb 5p."], "structure": {"cell": {"a": 4.426, "c": 11.062}, "sites": [["La", "2g", 0, 0.5, 0.2507], ["Ir", "1a", 0, 0, 0], ["Ir", "1b", 0.5, 0.5, 0], ["Ir", "2g", 0, 0.5, 0.6358], ["In", "1c", 0.5, 0.5, 0.5], ["Sb", "1d", 0, 0, 0.5], ["Sb", "2g", 0, 0.5, 0.867]], "relaxed_in": "r²SCAN", "starting_structure": "a calculated one from the Alexandria database"}, "values": {"filled_shells": {"La 5d": {"electrons_per_atom": 2.2, "centre_eV": -2.73, "lower_mark_eV": -7.7, "upper_mark_eV": -0.4}, "La 4f": {"electrons_per_atom": 0.2, "centre_eV": -1.93, "lower_mark_eV": -4.9, "upper_mark_eV": -0.3}, "Ir 5d": {"electrons_per_atom": 8.2, "centre_eV": -2.92, "lower_mark_eV": -5.1, "upper_mark_eV": -1.3}, "In 5s": {"electrons_per_atom": 1.1, "centre_eV": -6.32, "lower_mark_eV": -9.0, "upper_mark_eV": -2.2}, "In 5p": {"electrons_per_atom": 2.1, "centre_eV": -3.61, "lower_mark_eV": null, "upper_mark_eV": -0.5}, "Sb 5s": {"electrons_per_atom": 1.5, "centre_eV": -10.65, "lower_mark_eV": -11.5, "upper_mark_eV": -5.6}, "Sb 5p": {"electrons_per_atom": 3.3, "centre_eV": -4.46, "lower_mark_eV": -6.5, "upper_mark_eV": -1.2}}, "states_at_the_fermi_level_per_eV_per_atom": 0.6, "mean_states_per_eV_per_atom_in_ranges_from_the_fermi_level": {"−1.5 to 0 eV": 0.53, "−0.3 to 0 eV": 0.44, "0 to 0.3 eV": 0.78, "0 to 1.5 eV": 0.46}, "shares_at_the_fermi_level_percent": {"Ir 5d": 41, "La 5d": 24, "Sb 5p": 14, "In 5p": 8, "La 4f": 3, "Sb 5s": 1, "In 5s": 1, "the rest": 7}, "states_at_the_fermi_level_per_eV_per_atom_of_its_element": {"La 5d": 0.74, "La 4f": 0.1, "Ir 5d": 0.61, "In 5s": 0.058, "In 5p": 0.48, "Sb 5s": 0.03, "Sb 5p": 0.28}}, "ground_state": {"method": "r²SCAN", "program": "our DFT code", "energy_above_hull_meV_per_atom": 15, "magnetic_order": "none"}, "notes_on_the_results": {"notes": ["Part of In 5p lies far down, among the s bands, which pull its lower mark down to −9.3 eV, so that isn't given as a value.", "Within 1.5 eV of the Fermi level the density of states, per eV and atom and averaged over about 0.1 eV, is highest (0.88) at +0.25 eV. It stays above half of that from −0.13 to +0.53 eV. Within 1.5 eV of the Fermi level it is lowest (0.29) at +0.90 eV."]}, "run_times": {"this_property": ["Our DFT code, r²SCAN single point with density of states (10 atoms, 256 k-points, 1,350-point k-mesh for the density of states): 35 s on 16 vCPUs (AMD EPYC)."]}}